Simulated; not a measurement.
{"property": "adsorption energy", "adsorbate": "HNEtMe", "adsorbate_name": "ethylmethylamine", "adsorbate_formula": "C3H9N", "surface": "α-cristobalite SiO₂(101) with 4.9 single silanols per nm²", "series": ["Adsorption of the secondary amines on α-cristobalite SiO₂(101) with 4.9 single silanols per nm², changing the alkyl groups", "Adsorption of HNEtMe on hydroxylated crystalline oxides, changing the oxide", "Adsorption of HNEtMe on hydroxylated SiO₂, changing its form and face", "Adsorption of HNEtMe on the metals, nitrides and oxides that meet in selective deposition, changing the surface"], "definition": "The energy of the slab with one adsorbate, less those of the relaxed clean slab and the free adsorbate, so that a negative one means binding. It has no zero-point, thermal or spin–orbit term.", "method": "Plane-wave PAW DFT, with a dipole correction and Gaussian smearing of 0.01 eV, extrapolated to none. r²SCAN+rVV10 relaxed the slabs at a cutoff of 570 eV with the Γ point. rev-vdW-DF2, RPBE-D3, HSE06-D3 and ωB97M-V are self-consistent single points on those structures, at 510 eV (570 for ωB97M-V). D3 is the dftd3 library's, with zero damping for RPBE and Becke–Johnson damping for HSE06. The free adsorbate is in a box, at Γ, relaxed from a conformer that the learned potential OrbMol chose. The DFT code's cutoffs are the middle of a smooth edge, and its single points have its search for lower electronic states. The slab's runs have no spin, and that with the adsorbate was tested for a magnetic state.", "slab": "The slab was cut from the bulk crystal, with two sheets of tetrahedra. Its lowest layers are held at the bulk's places, and their cut bonds are capped with H. Its top was annealed with the learned potential PET-MAD-S 1.6, and r²SCAN+rVV10 then chose among several forms. Its cell has 64 O, 32 Si and 16 H, and one adsorbate on one side, which is 0.61 per nm².", "search": "The learned potential PET-MAD with D3 and another learned potential proposed poses from 240 starts and 48 further moves. DFT took a few steps in 10 trials, and went on to relax 5. The search was for the whole molecule, and didn't look for its reactions, whose products may lie much lower. Starts were put in contact, so a barrier may lie between the gas and a structure here.", "known_errors": "Against 14 measured energies of small molecules on hydroxylated silica, r²SCAN+rVV10 failed our check. It missed them by 0.51 eV on average (95% of their mean), mostly binding too strongly, and changes between like cases by 0.30 eV (326%). The other methods' errors in the energies were 83% in rev-vdW-DF2, 78% in RPBE-D3, 101% in HSE06-D3 and 93% in ωB97M-V. All but one of those cases set a powder against the best site of a small patch of glass, which has deep hollows and strained Si. They leave out additions across a Si–O bond, by a rule made after the first results. On quartz, the one crystal, r²SCAN+rVV10's error was 5%. In 76 adsorptions of molecules on silicon and, less often, its oxide and nitride, mostly weak ones, the mean differences from our values corrected to CCSD(T) were 8% (0.05 eV) for r²SCAN+rVV10, 10% for rev-vdW-DF2, 12% for ωB97M-V, 15% for RPBE-D3 and 17% for HSE06-D3. In 70 random cases, two searches that were at least as thorough as this one differed by over 0.05 eV in five (by up to 1.2 eV, or about 50%), and in a sixth only one of them found a minimum with the molecule whole. So a lower structure is missed in a few per cent or more. In 25 cases, 1.3 to 2 times the area moved the energy by 0.02 eV on average (1%), and 0.19 at most. In 27 cases on nine crystalline faces, a slab half as thick again moved it by 0.01 eV on average (1%) and 0.08 at most, but on rutile TiO₂(110) the thickness moved it by up to 0.3 eV (12%).", "adsorption_energy_eV": {"r²SCAN+rVV10": -0.99, "rev-vdW-DF2": -0.95, "RPBE-D3": -0.94, "HSE06-D3": -0.96, "ωB97M-V": -0.89}, "agreement": "The 5 functionals agree on the sign. They span 0.10 eV, or 10% of r²SCAN+rVV10's value.", "lower_product_from_another_start": {"about": "So in r²SCAN+rVV10 the whole adsorbate is at best metastable. The barrier to this wasn't calculated and may be high, and other products may lie lower.", "binding": "It has become C3H10N (with H from the slab, with no bond to the surface). Within the slab 1 O–H bond opened.", "energy_from_the_same_zero_eV": {"r²SCAN+rVV10": -1.02, "rev-vdW-DF2": -1.01, "RPBE-D3": -0.99, "HSE06-D3": -0.96, "ωB97M-V": -0.93}}, "log10_of_the_desorption_rate_per_s": {"about": "Only an estimate, which takes the binding energy for the barrier. Its prefactor of 1e16 per second is assumed, and could be off by two or three powers of ten. Each 0.1 eV of error in the energy is about another, and r²SCAN+rVV10 mostly binds too strongly, so the true rate is probably higher, and may lie outside the range. A reaction may come first.", "150 °C": {"r²SCAN+rVV10": 4, "range_over_the_functionals": [4, 5]}, "300 °C": {"r²SCAN+rVV10": 7, "range_over_the_functionals": [7, 8]}}, "in_r²SCAN+rVV10": {"geometry": {"about": "A bond here is a distance within 0.4 Å of the sum of two covalent radii, or 0.3 Å with H.", "binding": "No atom of it is within bonding distance of the surface. It donates 1 hydrogen bond and accepts 1 hydrogen bond.", "hydrogen_bonds_ang": [{"surface O–H···N": 1.43}, {"adsorbate N–H···O": 2.26}], "height_of_its_lowest_C_over_the_outermost_O_ang": 1.17, "its_most_changed_bonds_free_and_adsorbed_ang": {"C–N": [[1.455, 1.474], [1.452, 1.466]]}, "largest_move_in_the_slab_but_for_H_ang": {"O": 0.25}, "shortest_distance_to_its_periodic_images_ang": 8.86}, "parts_of_the_energy_eV": {"straining_the_slab": 0.65, "straining_the_adsorbate": 0.03, "joining_the_two_in_those_shapes": -1.67}, "rVV10's_term_within_the_whole_eV": -0.24, "bader_charges_e": {"net_on_the_adsorbate's_atoms": 0.14, "at_its_closest_bonds_before_and_after": {"surface H (which had bonds to 1 O)": [0.62, 0.61], "adsorbate N (which had bonds to 2 C and 1 H)": [-1.03, -1.08], "adsorbate H (which had bonds to 1 N)": [0.33, 0.41], "surface O (which had bonds to 1 H and 1 Si)": [-1.45, -1.45]}}, "dipole_of_the_free_adsorbate_debye": 0.9, "shift_of_the_vacuum_level_on_adsorption_eV": -0.5, "other_relaxed_structures": [{"binding": "No atom of it is within bonding distance of the surface. It accepts 1 hydrogen bond.", "energy_from_the_same_zero_eV": -0.92}], "structure": {"about": "In Å, from the slab's nearest atom, with z along the outward normal.", "cell_ang": [[12.857, 0.0, 0.0], [-2.052, 12.692, 0.0], [0.0, 0.0, 29.0]], "adsorbate": ["C 2.84 0.86 0.56", "C 1.74 0.46 1.53", "N 0.89 -0.60 0.95", "C 0.03 -1.24 1.95", "H 3.39 1.72 0.95", "H 2.43 1.14 -0.41", "H 3.55 0.04 0.41", "H 2.17 0.10 2.47", "H 1.09 1.30 1.76", "H 1.48 -1.30 0.50", "H -0.67 -0.50 2.33", "H -0.53 -2.05 1.48", "H 0.61 -1.64 2.78"], "nearest_atoms_of_the_slab": ["H 0.00 0.00 0.00", "O 3.04 -2.56 -0.55", "H -0.88 -1.89 -0.92", "O -0.80 0.43 -0.64", "O 0.73 2.25 -1.95", "O -0.61 -2.81 -0.97", "O 4.47 -0.89 -1.97", "O 3.25 2.46 -2.65", "H 2.90 -3.51 -0.51", "O 1.88 -1.06 -2.38", "O 5.03 3.54 -0.96", "Si 3.21 -1.90 -2.02", "Si 1.76 3.06 -2.89", "Si -0.52 1.22 -2.00", "H 5.94 3.50 -0.64", "Si 4.80 2.84 -2.42", "O 5.63 1.46 -2.52", "Si 5.53 -0.11 -2.91"]}}, "orbital_levels_from_the_vacuum_eV": {"about": "A thin slab's edges differ from a thick crystal's, and may be those of either face. An empty level within 1.2 eV of the vacuum is left out.", "r²SCAN+rVV10": {"clean_slab_over_the_whole_zone": {"highest_filled": -8.31, "lowest_empty": -1.59}, "free_adsorbate": {"highest_filled": -5.27}, "with_the_adsorbate_on_the_mesh": {"highest_filled": -6.66, "shares_of_those_on_the_adsorbate": [0.67]}}, "HSE06": {"clean_slab_over_the_whole_zone": {"highest_filled": -9.17, "lowest_empty": -1.4}, "free_adsorbate": {"highest_filled": -6.05}, "with_the_adsorbate_on_the_mesh": {"highest_filled": -7.4, "shares_of_those_on_the_adsorbate": [0.68]}}}, "runs_below": "They are those on the slab with its adsorbate, and any that ran out of memory. The references' had like inputs, and are left out with their warnings. The first steps were stopped after six on purpose, which the DFT code can call a failure.", "run_times": ["relaxations with a learned potential, and not DFT (125 atoms): 45 s on one shared H100.", "search for poses with the learned potential PET-MAD-S 1.6.0 and D3 (125 atoms): 1,470 s on 16 vCPUs (AMD EPYC).", "r²SCAN+rVV10 first steps from several poses in the DFT code, 3 runs (125 atoms): 202 to 614 s each on 8 vCPUs (AMD EPYC, Intel Xeon).", "r²SCAN+rVV10 relaxation, 5 runs (125 atoms): 131 to 437 s each on 8 vCPUs (AMD EPYC).", "r²SCAN+rVV10 single point, 3 runs (125 atoms): 105 to 208 s each on 8 vCPUs (AMD EPYC).", "rev-vdW-DF2 and RPBE single points, 2 runs (125 atoms): 51 to 58 s each on 8 vCPUs (AMD EPYC).", "HSE06 single point, 2 runs (125 atoms): 14 to 16 s each on one H200.", "ωB97M-V single point, 2 runs (125 atoms): 25 to 29 s each on one H200."]}